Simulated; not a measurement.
{"formula": "Ni2IrPt", "space_group": "R-3m", "property": "relaxed structure and formation energy", "method": {"name": "r²SCAN", "program": "dft", "known_error": "On magnetic metals in our tests, it missed measured formation enthalpies by 0.08 eV per atom and volumes by 2% on average. Its competing phases and elements may have used any of our builds. Put on one zero, their energies agreed within 0.13 meV per atom in nine of ten, but about one magnetic run in fifty ended in another state."}, "notes": ["A learned potential took the relaxation's first steps, and DFT finished it. No distortion of lower symmetry was looked for, except any that an order of spins or orbitals brings, so the crystal may be unstable against one.", "The values with spin–orbit coupling rest on a further run, with no atom moved and the spins started along c. All the others leave it out.", "The hull is built from a list of measured and predicted phases of these elements, in the same method. Most of those were relaxed by a learned potential and then loosely by DFT, which in a few left the potential's cell as it was.", "In our tests the cohesive energies of 22 transition metals missed by 0.4 eV per atom on average, and a compound carries its elements' errors in proportion.", "The states at the Fermi level are averaged over about 0.1 eV.", "The formation energy is relative to ferromagnetic fcc Ni, fcc Ir and fcc Pt.", "Our list of phases has no other structure of this formula, so none was compared.", "r²SCAN can give a metal moments that are too large, or that the real one lacks, and can choose the wrong order."], "structure": {"cell": {"a": 2.679, "c": 25.097}, "sites": [["Ni", "6c", 0, 0, 0.2516], ["Ir", "3a", 0, 0, 0], ["Pt", "3b", 0, 0, 0.5]], "relaxed_in": "r²SCAN", "before_relaxation": {"source": "a calculated one from the Alexandria database", "space_group": "R-3m", "cell": {"a": 2.696, "c": 25.249}, "sites": [["Ni", "6c", 0, 0, 0.2519], ["Ir", "3a", 0, 0, 0], ["Pt", "3b", 0, 0, 0.5]]}}, "values": {"formation_energy_eV_per_atom": -0.038, "energy_above_hull_meV_per_atom": 40, "cohesive_energy_eV_per_atom": 5.57, "band_gap_eV": 0.0, "states_at_fermi_level_per_eV_per_atom": 0.77, "unenhanced_sommerfeld_coefficient_mJ_per_K2_per_mol_of_atoms": 1.82, "density_g_per_cm3": 16.12, "volume_Å3_per_atom": 13.0, "magnetic_order": "antiferromagnetic", "kind_of_order_is_decided_in_this_method": true, "net_moment_μB_per_formula_unit": 0.0, "formation_energy_with_spin_orbit_eV_per_atom": -0.042, "band_gap_with_spin_orbit_eV": 0.0, "states_at_fermi_level_with_spin_orbit_per_eV_per_atom": 0.8, "dimensions_of_bonding": 3, "is_polar": false, "nearest_neighbours_Å": {"Ni–Ir": 2.57, "Ni–Pt": 2.63}, "neighbours": {"Ni": "3 Ir at 2.57 Å, 3 Pt at 2.63 Å and 6 Ni at 2.68 Å [cuboctahedron]", "Ir": "6 Ni at 2.57 Å and 6 Ir at 2.68 Å [cuboctahedron]", "Pt": "6 Ni at 2.63 Å and 6 Pt at 2.68 Å [cuboctahedron]"}, "lowest_mixture_of_other_formulas": [{"formula": "Ni3Pt", "space_group": "Pm-3m", "share_of_atoms": 0.5, "formation_energy_eV_per_atom": -0.09, "structure_is_from": "the Materials Project"}, {"formula": "NiPt", "space_group": "P4/mmm", "share_of_atoms": 0.25, "formation_energy_eV_per_atom": -0.132, "structure_is_from": "the Materials Project"}, {"formula": "Ir", "share_of_atoms": 0.25}], "energy_above_that_mixture_meV_per_atom": 40}, "run_times": {"relaxation_and_ground_state": ["The learned potential PET-OMat, first guess at the structure, which DFT may not use (4 atoms): 8 s on 4 vCPUs (Intel Xeon).", "r²SCAN single point, 9 runs: from 7 s (4 atoms, 675 k-points, light settings) to 19 s (8 atoms, 392 k-points, spin-polarised, light settings) on 4 vCPUs (Intel Xeon), summing to 2.1 min.", "r²SCAN single point, 7 runs (8 atoms, spin-polarised): from 10 s (392 k-points, light settings) to 86 s (2,700 k-points) on 16 vCPUs, summing to 3.2 min.", "r²SCAN relaxation (4 atoms, 784 k-points, spin-polarised, 5 steps): 30 s on 4 vCPUs (Intel Xeon).", "r²SCAN relaxation, 7 runs (spin-polarised): from 18 s (4 atoms, 4,563 k-points, 5 steps) to 56 s (8 atoms, 2,700 k-points, 4 steps) on 16 vCPUs, summing to 3.3 min.", "r²SCAN relaxation (8 atoms, 360 k-points, spin-polarised, 5 steps): 3.2 min on 16 vCPUs (Intel Xeon).", "r²SCAN single point with band energies (8 atoms, 2,700 k-points, bands at 266 k-points, spin-polarised): 31 s on 16 vCPUs (AMD EPYC).", "r²SCAN single point with density of states (8 atoms, 256 k-points, 2,048-point k-mesh for the density of states, spin-polarised): 12 s on 16 vCPUs (AMD EPYC).", "r²SCAN+SOC single point with density of states (8 atoms, 256 k-points, 2,048-point k-mesh for the density of states): 63 s on 16 vCPUs (Intel Xeon).", "Together these used 3.3 vCPU-hours."]}}